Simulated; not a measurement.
{"material": "amorphous La₀.₇Si₀.₃O₁.₆₅ on monolayer MoS₂", "family": "amorphous insulators on monolayer channels", "design": {"channel": "MoS2", "host": "La", "guest": "Si", "share": 0.3, "nitrogen": 0}, "what": "one periodic stack of amorphous La₀.₇Si₀.₃O₁.₆₅ and monolayer MoS₂, with two interfaces", "formula": "La28Mo12H8O70S24Si12", "method": "A stack is periodic, with one perfect trigonal prismatic sheet of 12 formula units between the two faces of a film of the insulator. The film was melted and quenched alone by the learned potential PET-MAD, with every mass set to 25 u, and four hydrogens on each face, which extra anions balance (two H₂O in an oxide). Restraints kept it within 21 Å, the anions apart, and each hydrogen on an anion near its face. That potential, with D3's dispersion, laid the sheet on the film and set the stack's height. Then r²SCAN+rVV10 relaxed its atoms for up to about eight steps at Γ, and r²SCAN at one other k-point lined up the sheet and the film's middle by the potentials at their atoms. The insulator's edges are medians over 6 cells of the glass alone, which PET-MAD quenched and r²SCAN relaxed. They are from PBE0 with 1/ε∞ of exact exchange, in one snapshot of PET-MAD's zero-point and 300 K vibrations. The sheet is cut from the 2H crystal, as r²SCAN+rVV10 relaxes that. Its edges are the free sheet's in HSE06, each moved as spin–orbit coupling moves r²SCAN's. The code is our DFT code, but for the crystal, the spin–orbit shifts and the glass's ε∞, which are VASP's.", "check_against_measurements": {"summary": "This method failed its check, against 20 barriers for holes by photoemission on MoS₂ and WS₂ of one or more layers. A change of insulator was 1.31 eV off (root mean square), where 0.5 was allowed and predicting no change gives 1.28. The values were 1.0 eV off, and the worst, one each of TiO₂ and ZnO, 2.5 eV. Three changes of channel on silica were 0.95 eV off, against 0.57. Six conduction edges by internal photoemission were from 0.4 eV too low to 1.4 eV too high. These figures are from before hydrogen was tethered to the anions in the melt. The channel's gap, which the barrier for electrons subtracts, is unchecked, as are the density, the permittivity and the bonds.", "properties": {}}, "caveats": ["The barriers rest on the dipoles of the film's faces, which the potential and the assumed amount of hydrogen set, and the standard errors leave that out. The potential feels no long-range field, and nothing keeps a film unpolarised. So a stack's barriers are for the film's middle, between faces whose own can differ by 2 eV. An insulator that is grown on a sheet may meet it quite differently, and its screening of the sheet's gap isn't included.", "A stack has a gap if r²SCAN gives it over 0.3 eV at its one k-point. The others are averaged in, and the mean is unsound if they are the majority.", "By our own rule, a cell is partly crystallised if its cations' strongest Bragg peak is over half a perfect crystal's. Glassy ones have 0.15 to 0.4 of it, and some lie between.", "The hybrid's gaps of these glasses can miss those of real films by about 2 eV either way. Silica's is 9.9 eV against a measured 8.9 (Afanas'ev and Stesmans, 2000).", "The quick quench leaves defects in some films, such as molecules of water, or silicon with under four anions."], "this_stack": {"electron_barrier_ev": 4.148, "hole_barrier_ev": -0.203, "r2scan_gap_at_one_k_point_ev": 0.689}, "mean_of_all_stacks": {"electron_barrier_ev": 3.73, "hole_barrier_ev": 0.213, "percent_with_a_gap": 93.75}, "partly_crystallised": false, "strongest_bragg_peak_of_the_cations": 0.301, "closest_pair_across_without_hydrogen": {"atoms": "S–O", "angstrom": 2.82}, "hydrogens_on_no_anion": 0, "oxygens_with_two_or_more_hydrogens": 1, "silicons_with_under_four_anions": 0, "quench_ps": 15.3, "structure_from_learned_potential": {"lattice_angstrom": [[11.0, 0.0, 0.0], [-5.5, 9.526, 0.0], [0.0, 0.0, 26.132]], "sites_fractional": [["Mo", 0.1635, 0.6672, 0.0635], ["S", 0.8295, 0.3333, 0.005], ["S", 0.8316, 0.3352, 0.1244], ["Mo", 0.3303, 0.9992, 0.0639], ["S", 0.9963, 0.6661, 0.0039], ["S", 0.997, 0.6675, 0.123], ["Mo", 0.1642, 0.1675, 0.0632], ["S", 0.8299, 0.8343, 0.0044], ["S", 0.8314, 0.8339, 0.1224], ["Mo", 0.3301, 0.5013, 0.0629], ["S", 0.9966, 0.1673, 0.004], ["S", 0.9981, 0.1684, 0.1231], ["Mo", 0.4967, 0.834, 0.0645], ["S", 0.1625, 0.5003, 0.0038], ["S", 0.1635, 0.5008, 0.1222], ["Mo", 0.4982, 0.3362, 0.0642], ["S", 0.1637, 0.9998, 0.0039], ["S", 0.1625, 0.9974, 0.1216], ["Mo", 0.6628, 0.6659, 0.0639], ["S", 0.3316, 0.3342, 0.0038], ["S", 0.3317, 0.3373, 0.1222], ["Mo", 0.8308, 0.0019, 0.064], ["S", 0.4977, 0.6687, 0.0042], ["S", 0.4957, 0.6662, 0.1234], ["Mo", 0.6653, 0.1685, 0.0653], ["S", 0.3313, 0.8339, 0.0043], ["S", 0.3294, 0.8333, 0.1238], ["Mo", 0.8303, 0.5002, 0.0641], ["S", 0.5001, 0.1694, 0.0064], ["S", 0.4956, 0.1679, 0.124], ["Mo", 0.9971, 0.8323, 0.063], ["S", 0.6643, 0.5007, 0.0043], ["S", 0.6643, 0.5012, 0.1237], ["Mo", 0.9965, 0.334, 0.0638], ["S", 0.6637, 0.0018, 0.0053], ["S", 0.6644, 0.0016, 0.1244], ["O", 0.8459, 0.5681, 0.7875], ["O", 0.0082, 0.4912, 0.6795], ["La", 0.0882, 0.3216, 0.6713], ["Si", 0.2738, 0.1546, 0.679], ["La", 0.4407, 0.7154, 0.2886], ["O", 0.5944, 0.2985, 0.7238], ["O", 0.8256, 0.0993, 0.6945], ["Si", 0.5545, 0.4124, 0.6985], ["La", 0.8605, 0.1742, 0.4115], ["O", 0.1745, 0.6823, 0.4832], ["Si", 0.1129, 0.3449, 0.799], ["O", 0.6667, 0.0949, 0.7696], ["O", 0.9459, 0.6852, 0.5594], ["Si", 0.3473, 0.0755, 0.8493], ["Si", 0.693, 0.9951, 0.7299], ["La", 0.0773, 0.227, 0.5231], ["O", 0.3903, 0.6128, 0.6438], ["O", 0.9428, 0.9454, 0.5532], ["O", 0.9816, 0.3718, 0.8052], ["O", 0.3995, 0.3029, 0.2966], ["La", 0.7171, 0.648, 0.5823], ["O", 0.4614, 0.9466, 0.2725], ["O", 0.9145, 0.4897, 0.3678], ["La", 0.4277, 0.6539, 0.7289], ["La", 0.058, 0.7223, 0.3328], ["Si", 0.1119, 0.6601, 0.683], ["La", 0.1486, 0.2834, 0.2822], ["O", 0.4373, 0.2106, 0.5161], ["O", 0.1827, 0.1439, 0.2159], ["O", 0.1323, 0.1264, 0.6509], ["Si", 0.357, 0.5403, 0.5862], ["O", 0.1683, 0.0959, 0.4819], ["O", 0.393, 0.3205, 0.6756], ["La", 0.0169, 0.5177, 0.5494], ["O", 0.4756, 0.5136, 0.5623], ["O", 0.6692, 0.846, 0.2361], ["O", 0.2558, 0.5207, 0.2438], ["O", 0.7732, 0.3917, 0.561], ["O", 0.6215, 0.82, 0.5776], ["O", 0.4439, 0.9002, 0.5196], ["O", 0.0609, 0.1786, 0.7839], ["O", 0.4049, 0.3195, 0.3956], ["La", 0.9413, 0.9288, 0.2416], ["La", 0.178, 0.0866, 0.3881], ["La", 0.1963, 0.4993, 0.4173], ["La", 0.435, 0.0372, 0.7426], ["O", 0.0502, 0.565, 0.877], ["O", 0.1769, 0.7218, 0.627], ["O", 0.2265, 0.1217, 0.8399], ["O", 0.6721, 0.4892, 0.6546], ["La", 0.4342, 0.8742, 0.6087], ["O", 0.9225, 0.1307, 0.258], ["O", 0.6319, 0.0354, 0.4381], ["O", 0.0175, 0.9099, 0.7855], ["La", 0.6686, 0.8713, 0.4874], ["O", 0.3232, 0.646, 0.5507], ["O", 0.2254, 0.9521, 0.545], ["La", 0.7551, 0.7638, 0.3702], ["La", 0.4351, 0.9274, 0.3877], ["La", 0.7448, 0.3338, 0.799], ["O", 0.9379, 0.277, 0.6063], ["O", 0.1189, 0.8356, 0.243], ["O", 0.5004, 0.5604, 0.3423], ["O", 0.2745, 0.9674, 0.343], ["O", 0.4183, 0.7193, 0.4514], ["O", 0.8687, 0.9699, 0.4257], ["La", 0.6453, 0.1823, 0.51], ["La", 0.812, 0.0141, 0.6066], ["Si", 0.2965, 0.0664, 0.4997], ["O", 0.7186, 0.2284, 0.3457], ["O", 0.322, 0.0065, 0.4463], ["O", 0.0946, 0.281, 0.3707], ["La", 0.9831, 0.8263, 0.4853], ["O", 0.8666, 0.7594, 0.3022], ["O", 0.3263, 0.0471, 0.662], ["O", 0.2164, 0.4392, 0.7525], ["O", 0.2768, 0.4011, 0.4761], ["O", 0.3446, 0.0324, 0.9082], ["O", 0.275, 0.6928, 0.3518], ["O", 0.2448, 0.1207, 0.7414], ["La", 0.812, 0.7344, 0.7305], ["O", 0.5606, 0.535, 0.7348], ["O", 0.6408, 0.8934, 0.3396], ["O", 0.6225, 0.0973, 0.6019], ["O", 0.8362, 0.8121, 0.649], ["O", 0.9992, 0.8162, 0.3981], ["Si", 0.1277, 0.0755, 0.7883], ["La", 0.0736, 0.8835, 0.6153], ["O", 0.2066, 0.3981, 0.5907], ["Si", 0.3371, 0.7432, 0.4989], ["O", 0.7044, 0.3353, 0.4353], ["O", 0.0282, 0.7397, 0.7027], ["La", 0.3251, 0.0634, 0.2642], ["O", 0.5387, 0.9166, 0.6975], ["O", 0.6528, 0.4397, 0.3498], ["La", 0.4919, 0.4274, 0.4754], ["O", 0.8154, 0.0998, 0.5176], ["O", 0.6851, 0.8529, 0.7523], ["O", 0.4978, 0.1878, 0.8256], ["O", 0.1074, 0.0555, 0.3045], ["O", 0.2349, 0.7111, 0.7282], ["O", 0.1989, 0.3831, 0.8534], ["O", 0.7158, 0.676, 0.4824], ["O", 0.0065, 0.3646, 0.4757], ["Si", 0.748, 0.3751, 0.3754], ["La", 0.0788, 0.7181, 0.7974], ["Si", 0.4875, 0.4043, 0.344], ["La", 0.7007, 0.0727, 0.2773], ["O", 0.292, 0.9314, 0.8152], ["La", 0.7532, 0.3085, 0.6405], ["H", 0.6469, 0.8307, 0.2001], ["H", 0.1219, 0.7865, 0.213], ["H", 0.2057, 0.1824, 0.1819], ["H", 0.2322, 0.5235, 0.2084], ["H", 0.2276, 0.3177, 0.8646], ["H", 0.4139, 0.0962, 0.9323], ["H", 0.036, 0.4781, 0.8601], ["H", 0.08, 0.565, 0.9118]]}, "structure_after_r2scan": {"lattice_angstrom": [[11.0, 0.0, 0.0], [-5.5, 9.526, 0.0], [0.0, 0.0, 26.132]], "sites_fractional": [["Mo", 0.1832, 0.6762, 0.0585], ["S", 0.8487, 0.3416, 0.9994], ["S", 0.8519, 0.3437, 0.1195], ["Mo", 0.3494, 0.0086, 0.0592], ["S", 0.0156, 0.6755, 0.999], ["S", 0.0171, 0.6754, 0.1187], ["Mo", 0.1828, 0.1751, 0.0589], ["S", 0.8494, 0.8425, 0.9994], ["S", 0.8499, 0.8422, 0.1188], ["Mo", 0.35, 0.5094, 0.0583], ["S", 0.0162, 0.1749, 0.9989], ["S", 0.0167, 0.1764, 0.1187], ["Mo", 0.5164, 0.8425, 0.0594], ["S", 0.1829, 0.5091, 0.9986], ["S", 0.1831, 0.5093, 0.1175], ["Mo", 0.5172, 0.3434, 0.0596], ["S", 0.1819, 0.008, 0.9996], ["S", 0.1824, 0.0073, 0.1183], ["Mo", 0.6827, 0.6754, 0.0592], ["S", 0.3505, 0.3417, 0.999], ["S", 0.35, 0.3442, 0.1182], ["Mo", 0.8501, 0.0097, 0.0592], ["S", 0.5172, 0.6768, 0.9991], ["S", 0.5152, 0.6746, 0.1188], ["Mo", 0.6844, 0.1764, 0.0604], ["S", 0.3507, 0.8432, 0.9992], ["S", 0.3489, 0.8415, 0.1191], ["Mo", 0.8498, 0.5089, 0.0592], ["S", 0.5198, 0.1776, 0.0014], ["S", 0.5156, 0.1757, 0.1199], ["Mo", 0.0163, 0.8418, 0.0589], ["S", 0.6831, 0.5092, 0.9995], ["S", 0.684, 0.5098, 0.1193], ["Mo", 0.0161, 0.3419, 0.0585], ["S", 0.6833, 0.0102, 0.9999], ["S", 0.6835, 0.0089, 0.1195], ["O", 0.8429, 0.5656, 0.7919], ["O", 0.0034, 0.488, 0.6828], ["La", 0.0862, 0.3207, 0.6725], ["Si", 0.2666, 0.1509, 0.6815], ["La", 0.4327, 0.7132, 0.2906], ["O", 0.5861, 0.2936, 0.7255], ["O", 0.8195, 0.0988, 0.6977], ["Si", 0.5468, 0.4087, 0.7006], ["La", 0.8555, 0.1768, 0.4138], ["O", 0.1701, 0.6805, 0.4839], ["Si", 0.1061, 0.3413, 0.8019], ["O", 0.6567, 0.0894, 0.7726], ["O", 0.9397, 0.6801, 0.5616], ["Si", 0.3412, 0.0785, 0.8502], ["Si", 0.6863, 0.9923, 0.7324], ["La", 0.07, 0.2235, 0.5245], ["O", 0.3827, 0.6058, 0.6455], ["O", 0.9273, 0.9315, 0.5549], ["O", 0.9736, 0.3663, 0.8097], ["O", 0.395, 0.3036, 0.2955], ["La", 0.7117, 0.6456, 0.5847], ["O", 0.4583, 0.9478, 0.2683], ["O", 0.9018, 0.4895, 0.3701], ["La", 0.4233, 0.6521, 0.7301], ["La", 0.0497, 0.7186, 0.3347], ["Si", 0.1062, 0.6572, 0.6856], ["La", 0.1426, 0.2805, 0.283], ["O", 0.4289, 0.2086, 0.5183], ["O", 0.1797, 0.1417, 0.2124], ["O", 0.1244, 0.1212, 0.6533], ["Si", 0.3516, 0.5368, 0.5873], ["O", 0.1574, 0.0885, 0.4851], ["O", 0.3851, 0.3171, 0.6777], ["La", 0.0128, 0.5151, 0.5508], ["O", 0.4715, 0.5131, 0.5625], ["O", 0.6625, 0.8443, 0.2345], ["O", 0.2529, 0.517, 0.2412], ["O", 0.7689, 0.3882, 0.5636], ["O", 0.6132, 0.8172, 0.5798], ["O", 0.4376, 0.8969, 0.5203], ["O", 0.0527, 0.1754, 0.7865], ["O", 0.3914, 0.3121, 0.3953], ["La", 0.9307, 0.9238, 0.2441], ["La", 0.1625, 0.0816, 0.391], ["La", 0.1928, 0.4966, 0.4183], ["La", 0.4273, 0.0318, 0.7437], ["O", 0.0673, 0.5659, 0.8756], ["O", 0.1697, 0.7182, 0.6295], ["O", 0.2169, 0.1186, 0.8428], ["O", 0.6663, 0.4876, 0.6573], ["La", 0.4264, 0.8724, 0.6096], ["O", 0.9156, 0.1301, 0.2562], ["O", 0.627, 0.0345, 0.44], ["O", 0.0097, 0.9065, 0.7883], ["La", 0.6657, 0.8707, 0.4899], ["O", 0.3154, 0.6424, 0.5526], ["O", 0.2212, 0.9493, 0.5484], ["La", 0.7467, 0.7589, 0.3743], ["La", 0.4245, 0.923, 0.3931], ["La", 0.7365, 0.3307, 0.8004], ["O", 0.9342, 0.2744, 0.6085], ["O", 0.1093, 0.8312, 0.2422], ["O", 0.4823, 0.5548, 0.344], ["O", 0.2661, 0.9639, 0.3451], ["O", 0.4133, 0.7139, 0.4532], ["O", 0.8685, 0.9746, 0.426], ["La", 0.6383, 0.1806, 0.5128], ["La", 0.8044, 0.0095, 0.6098], ["Si", 0.2885, 0.0634, 0.5026], ["O", 0.7042, 0.2291, 0.3486], ["O", 0.3123, 0.003, 0.4491], ["O", 0.0864, 0.278, 0.3697], ["La", 0.9777, 0.8183, 0.4871], ["O", 0.8559, 0.7575, 0.3037], ["O", 0.3202, 0.0438, 0.6647], ["O", 0.2099, 0.4375, 0.7563], ["O", 0.2699, 0.3946, 0.4765], ["O", 0.3481, 0.0537, 0.9116], ["O", 0.2657, 0.69, 0.3519], ["O", 0.2377, 0.1176, 0.7441], ["La", 0.8036, 0.7295, 0.7328], ["O", 0.5533, 0.53, 0.7379], ["O", 0.6295, 0.8871, 0.341], ["O", 0.6162, 0.0957, 0.6041], ["O", 0.8284, 0.8079, 0.652], ["O", 0.9917, 0.8146, 0.3989], ["Si", 0.1189, 0.0719, 0.7903], ["La", 0.0667, 0.8796, 0.6176], ["O", 0.2013, 0.3944, 0.5913], ["Si", 0.3317, 0.7386, 0.5005], ["O", 0.6889, 0.3399, 0.4381], ["O", 0.0209, 0.7354, 0.7056], ["La", 0.3176, 0.0603, 0.268], ["O", 0.5332, 0.9145, 0.6991], ["O", 0.6427, 0.4438, 0.3522], ["La", 0.4887, 0.4245, 0.4751], ["O", 0.8094, 0.0982, 0.5202], ["O", 0.6776, 0.8497, 0.755], ["O", 0.4923, 0.1891, 0.8274], ["O", 0.1004, 0.0531, 0.3039], ["O", 0.2309, 0.7112, 0.7305], ["O", 0.1887, 0.3748, 0.8575], ["O", 0.7108, 0.6746, 0.4785], ["O", 0.9998, 0.3627, 0.4763], ["Si", 0.7354, 0.3764, 0.3783], ["La", 0.0753, 0.7179, 0.7985], ["Si", 0.4754, 0.4016, 0.3448], ["La", 0.6939, 0.0695, 0.2833], ["O", 0.2879, 0.9314, 0.8189], ["La", 0.749, 0.3063, 0.643], ["H", 0.6346, 0.8421, 0.1995], ["H", 0.1217, 0.7786, 0.2153], ["H", 0.2241, 0.2046, 0.1841], ["H", 0.222, 0.523, 0.2073], ["H", 0.2273, 0.3142, 0.8641], ["H", 0.4378, 0.0649, 0.9209], ["H", 0.0299, 0.4771, 0.8543], ["H", 0.1315, 0.5613, 0.8996]]}, "definitions": "The barrier for holes is the channel's valence edge less the insulator's, and that for electrons is the insulator's conduction edge less the channel's. By our own rule, the glass's valence edge passes over one filled level for every 20 anions, which in oxides usually puts it 0.2 to 0.7 eV under the highest, and with nitrogen can put it further. Its conduction edge passes over up to as many empty levels that are spread over fewer than ten atoms.", "run_times": ["r²SCAN and HSE06 on the channel in our DFT code, 2 runs (3 to 12 atoms): 8 to 30 s each on 16 vCPUs (AMD EPYC, Intel Xeon).", "melt, quench and vibrations of the glass with PET-MAD, 6 runs (98 atoms): 1,743 to 2,119 s each on 4 vCPUs (AMD EPYC).", "r²SCAN relaxation of the glass in our DFT code, 6 runs (98 atoms): 202 to 848 s each on 16 vCPUs (AMD EPYC, Intel Xeon).", "levels of the glass in our DFT code, once with HSE06 and twice with dielectric-dependent PBE0, 6 runs (98 atoms): 207 to 514 s each on 16 vCPUs (AMD EPYC).", "melt and quench of the film with PET-MAD, 16 runs (118 atoms): 1,985 to 2,770 s each on 4 vCPUs (AMD EPYC).", "relaxation of the sheet on the film with PET-MAD and D3, 16 runs (154 atoms): 447 to 1,553 s each on 4 vCPUs (AMD EPYC).", "r²SCAN+rVV10 relaxation of the stack in our DFT code, 16 runs (154 atoms): 77 to 162 s each on 16 vCPUs (AMD EPYC, Intel Xeon)."]}